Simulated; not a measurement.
{"formula": "ZrSiO4", "space_group": "I4_1/amd", "property": "relaxed structure and ground state", "method": {"name": "r²SCAN", "program": "VASP 6.6.1", "in_general": "The crystal is relaxed with density functional theory in VASP, a plane-wave PAW code, using r²SCAN, a meta-GGA functional, with spin. DFT starts from a learned potential's guess (PET-MAD or PET-OMat) where that lies near the starting structure, and from the starting structure too where the guess goes far. A few collinear magnetic orders are tried wherever a moment survives, and the relaxation keeps the starting symmetry unless such an order lowers it. All this is at 0 K, for perfectly ordered crystals, without zero-point energy, spin–orbit coupling, a Hubbard U or long-range dispersion forces. VASP gives the energies, forces and stresses, and our own optimiser moves the atoms and the cell, with the stress corrected for the finite cutoff."}, "structure": {"origin_choice": 2, "cell": {"a": 6.624, "c": 5.987}, "sites": [["Zr", "4a", 0, 0.75, 0.125], ["Si", "4b", 0, 0.25, 0.375], ["O", "16h", 0, 0.066, 0.1958]], "relaxed_in": "r²SCAN", "starting_structure": "a measured one from the Crystallography Open Database", "before_relaxation": {"space_group": "I4_1/amd", "origin_choice": 2, "cell": {"a": 6.614, "c": 5.985}, "sites": [["Zr", "4a", 0, 0.75, 0.125], ["Si", "4b", 0, 0.25, 0.375], ["O", "16h", 0, 0.0658, 0.1954]]}}, "values": {"volume_Å3_per_atom": 10.95, "density_g_per_cm3": 4.63, "formation_energy_eV_per_atom": -3.426, "cohesive_energy_eV_per_atom": 7.02, "band_gap_eV": 5.22, "least_direct_gap_eV": 5.45, "magnetic_order": "none"}, "measured": ["Measured at an unlisted temperature: a = 6.604 Å and c = 5.978 Å (Kolesov et al., European Journal of Mineralogy, 2001; COD 9005518). The relaxed volume is 0.8% larger. In the measured cell, the relaxed fractional coordinates put every atom within 0.01 Å of its measured place.", "The calculation began from the structure of COD 9002555 (Finch et al., American Mineralogist 86, 681, 2001)."], "notes_on_the_results": {"notes": ["Relaxed ZrSiO₄: space group I4_1/amd, 12 atoms in the primitive cell, 10.95 Å³ per atom, 4.63 g/cm³", "Neighbours: Zr has 8 O (4 at 2.14 and 4 at 2.27 Å). Si has 4 O at 1.62 Å [SiO₄ tetrahedron, angles 97 to 116°]. O has 1 Si at 1.62 Å and 2 Zr at 2.14 and 2.27 Å. The shortest Zr–Si distance is 2.99 Å, Zr–Zr 3.63 Å and Si–Si 3.63 Å.", "Formation energy: −3.426 eV per atom, from ω-Zr (space group P6/mmm, lower in r²SCAN than its usual form), Si (space group Fd-3m) and O₂ molecules.", "Magnetism: no moments survive from a start with parallel spins.", "Band gap (r²SCAN): 5.22 eV, indirect, from Γ to a point near k = (0.42, 0.42, 0.5). The least direct gap is 5.45 eV, at Γ. Here k is in the reciprocal axes of the conventional cell."]}, "run_times": {"this_calculation": ["VASP, r²SCAN single point, 2 runs (12 atoms): 66 s (32 k-points, spin-polarised, light settings) and 90 s (192 k-points) on 4 vCPUs (AMD EPYC).", "The learned potential PET-OMat, finite-difference Hessian to precondition DFT's relaxation (12 atoms): 8 s on 4 vCPUs (AMD EPYC).", "VASP, r²SCAN relaxation (12 atoms, 32 k-points, 2 steps): 82 s on 4 vCPUs (AMD EPYC).", "VASP, r²SCAN single point with band energies (12 atoms, 4×4×4 k-mesh, bands at 127 k-points): 4.1 min on 4 vCPUs (AMD EPYC).", "Together these used 33 vCPU-minutes."]}}